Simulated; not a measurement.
{"formula": "SrCuSi4O10", "space_group": "P4/ncc", "property": "barrier to an ion's migration", "of": {"ion": "Sr", "charge": 2, "mechanism": "vacancy", "path": "the easiest"}, "method": {"name": "r²SCAN in a supercell, on paths from nudged elastic bands in the learned potential PET-OMat", "program": "The DFT code, with UPET 0.3.1 and ASE 3.30 for the paths", "known_error": ""}, "notes": ["The barrier is the least energy, above the lowest form of one isolated vacancy, at which the hops that were found join into an endless path. The energy to make the vacancy, its binding to other defects, and zero-point motion are left out.", "The supercell has 128 atoms and repeats every 10.4 Å, with the crystal's lattice held. The vacancy is made by removing Sr²⁺, against a uniform background charge, so no polaron goes with it.", "The potential's own figures and the size corrections come from structures that the learned potential PET-OMat relaxed and DFT didn't. The potential was trained on PBE, and has no notion of charge.", "Each energy has its own size correction, for the strain between the defect and its periodic copies, which the potential finds in a cell of 256 atoms. By a sum over point charges, the charge's interaction with its copies makes the barrier too high by about 2.5 eV divided by the static permittivity, which wasn't calculated.", "The search follows a limited number of forms and hops, and can miss a lower path.", "Fixed settings of the search for hops, unless a run says otherwise: BFGS relaxes the defect's forms to 0.015 eV/Å or for 150 steps, whichever comes first. Each hop is first relaxed halfway along, in up to 5 of the roomiest ways past the atoms in between. Only hops that may bear on a barrier, and a few more, get a band, by one of those ways. Another way gets one only if its middle lies below that band's top, so a lower way can be missed. A band starts with 5 to 9 images between its ends, and has springs of 1 eV/Å² and the improved tangent. FIRE moves it to 0.3 eV/Å or for 25 steps, and then, with its top image climbing and looser limits for the others, to 0.04 eV/Å or for 80 steps. A band that passes a resting place is split there. A top image that hasn't settled is then moved on its own, by BFGS. A hop is given up if its ends relax to other places, if over 0.12 eV/Å is left on its top image, or if an atom jumps over 2.2 Å between images. In a larger cell BFGS relaxes each form and saddle to 0.01 eV/Å or for 110 steps, with a saddle kept from moving along its unstable mode, or along its band if none is found. It counts as lost there if its fastest atom's distance to one of its 4 nearest neighbours changes by over 0.3 Å. Any band still running 120 minutes into the search is stopped, and so is any relaxation at 180 minutes.", "Fixed settings of the denser bands in PET-OMat: up to 12 hops that still have no saddle, and may decide the easiest path or the barrier that was asked for, get such bands from two starts, and keep the lower. Those have 7 to 35 images between their ends, whatever number the run has set, and springs of 5 eV/Å². FIRE moves them whole for up to 250 steps, and only then do their top images climb, by BFGS. They are given up 220 minutes into the search, and in this potential the search's other two limits on time are 180 minutes longer than usual.", "Fixed settings of DFT's correction of a hop: it takes up to 10 quasi-Newton steps, which start from the potential's force constants and move no atom over 0.2 Å. They end once the next is predicted to change the energy by under 0.02 eV, or 0.06 after the last that is allowed, and that change is added. A saddle whose first forces reach 0.15 eV/Å (rms) is also tested by a step off it, if any step is left.", "The remaining notes are on the crystal's structure and ground state.", "r²SCAN can choose the wrong magnetic order, or give one to a crystal that really has none."], "caution": "Some of these results are doubtful; see the notes after them.", "values": {"barrier_eV": 2.71, "path_crosses_the_crystal": "in the ab plane", "hops_calculated_in_DFT": [{"between": "two Sr sites", "length_Å": 5.22, "direction": "along ⟨110⟩", "saddle_above_the_lowest_form_eV": 2.71}], "neighbours_of_the_moving_ion": {"at_the_limiting_saddle": "6 O at 2.47 to 2.80 Å and 2 Si at 2.89 Å", "nearest_other_atom_there": "O at 3.05 Å", "nearest_O_there_had_they_not_moved": "1.68 to 3.04 Å", "nearest_O_when_it_is_on_its_lattice_site": "8 at 2.53 to 2.76 Å"}, "size_correction_in_the_barrier_eV": 0.0, "by_the_learned_potential_alone": {"barrier_eV": 2.42, "energies_along_the_limiting_hop_without_size_correction_eV": [0.01, 0.19, 0.94, 1.88, 2.27, 2.42, 2.26, 1.87, 0.91, 0.18, 0.0], "limiting_hop_bows_by_Å": 0.1}}, "structure": {"origin_choice": 2, "cell": {"a": 7.378, "c": 15.669}, "sites": [["Sr", "4b", 0.75, 0.25, 0], ["Cu", "4c", 0.25, 0.25, 0.0887], ["Si", "16g", 0.008, 0.069, 0.3495], ["O", "8f", 0.5341, 0.4659, 0.25], ["O", "16g", -0.0013, 0.2132, 0.8695], ["O", "16g", 0.0158, 0.1356, 0.0863]], "relaxed_in": "r²SCAN", "starting_structure": "a measured one from the Crystallography Open Database"}, "ground_state": {"method": "r²SCAN", "program": "dft", "energy_above_hull_meV_per_atom": 5, "magnetic_order": "ferromagnetic", "kind_of_order_is_decided_in_this_method": false}, "notes_on_the_results": {"notes": ["The supercell's net moment is 8.0 μB with the vacancy at rest, and 8.0 at the saddle. Each was started from one pattern of spins, and other states of the spins or orbitals, which weren't searched, could shift the barrier.", "On the potential's vacancy and saddle, r²SCAN found forces of 0.70 eV/Å (rms). Relaxing them in r²SCAN moved atoms by up to 0.16 Å. That took 2 steps for the vacancy and 2 steps for the saddle.", "Of 3 candidate hops, the potential has a finished band for each. With no correction for the cell's size, it has the limiting hop's top at 2.42 eV. The lowest hops that this calculation left to the potential are one of 7.38 Å along a, with its top at 3.64 eV; one of 7.83 Å along c, at 4.79 eV.", "Joining hops into one network in all three directions takes 5.03 eV without a size correction, by a calculation that rests partly on structures which only the potential relaxed. The search tries no hop longer than 7.9 Å, and the 5.03 eV hop is nearly that long, so it may have missed a lower path.", "To the potential this lattice is squeezed, with a mean pressure of 3.2 GPa, which can shift its own values. PET-OMat takes no spins as input, and learned mostly from parallel ones.", "In the supercell the potential has 2.42 eV for the saddle that limits its own easiest path, and on the same structures, with no atom moved, a second potential, MACE-MPA-0, has 2.64 eV.", "The remaining notes are on the crystal's structure and ground state.", "The magnetic order is undecided, since the lowest states are too close to rank with confidence.", "Without a U, the gap in r²SCAN of a compound with moments on an open d shell can be several times too narrow."]}, "run_times": {"this_property": ["The learned potential PET-OMat, relaxations and nudged elastic bands for a vacancy's hops, then single points of the smaller cell in MACE-MPA-0 (127 atoms, at least 3 paths, minima and saddles relaxed again with 255 atoms): 21 min on 16 vCPUs (Intel Xeon).", "The learned potential PET-OMat, finite-difference Hessian to precondition DFT's steps, 2 runs (127 atoms): 2.1 to 2.3 min each on 4 vCPUs (AMD EPYC).", "r²SCAN single point, 7 runs (127 atoms, 1 k-point, spin-polarised, charged cell): 17 to 97 s each on 16 vCPUs, summing to 4.7 min.", "Together these used 7.1 vCPU-hours."]}}